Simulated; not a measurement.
{"formula": "TiNb2Rh3", "space_group": "Cmmm", "property": "plasma frequency and Fermi velocity", "method": {"name": "r²SCAN", "program": "The DFT code and BoltzTraP2 26.3.1", "known_error": "In our tests on 28 metals, its plasma frequencies missed the measured ones by 13% in the median and were mostly too high, most of all in the magnets Fe and FeSn, at 1.7 and 2.6 times the measured."}, "notes": ["The sums over the Fermi surface are at 300 K, without spin–orbit coupling. The plasma frequency is Drude's, unscreened. All electrons are taken to have one mean free path λ, which isn't calculated. Correlations that make electrons heavier are left out."], "caution": "Some of these results are doubtful; see the notes after them.", "structure": {"cell": {"a": 4.108, "b": 12.331, "c": 7.299}, "sites": [["Ti", "4i", 0, 0.3314, 0], ["Nb", "2a", 0, 0, 0], ["Nb", "2d", 0, 0, 0.5], ["Nb", "4j", 0, 0.3334, 0.5], ["Rh", "4l", 0, 0.5, 0.2313], ["Rh", "8n", 0, 0.1674, 0.2287]], "relaxed_in": "r²SCAN", "starting_structure": "a calculated one from the Alexandria database"}, "values": {"plasma_frequency_eV": 4.53, "rms_fermi_velocity_1e5_m_per_s": 4.02, "resistivity_times_mean_free_path_1e-16_ohm_m2": 11.8, "lowest_plasma_frequency_eV": 3.08, "highest_plasma_frequency_eV": 5.1, "resistivity_times_mean_free_path_along_best_axis_1e-16_ohm_m2": 9.33, "resistivity_times_mean_free_path_along_worst_axis_1e-16_ohm_m2": 23.8}, "ground_state": {"method": "r²SCAN", "program": "dft", "energy_above_hull_meV_per_atom": 49, "magnetic_order": "none"}, "notes_on_the_results": {"notes": ["The plasma frequency is 5.10 eV along a, 5.09 along b and 3.08 along c, with a root mean square of 4.53. On their own k-mesh, these sums have 0.75 states per eV and atom at the Fermi level.", "The resistivity times λ is 9.33 × 10⁻¹⁶ Ω m² along a, 9.47 along b and 23.8 along c, with a harmonic mean of 11.8.", "A check of the slopes at some points suggests that the interpolation makes the plasma frequency about 5% too low."]}, "run_times": {"this_property": ["r²SCAN single point with band energies, 25 runs (12 atoms, 240 k-points): from 6 s (bands at 83 k-points) to 73 s (bands at 868 k-points) on 16 vCPUs, summing to 15 min.", "BoltzTraP2, band interpolation and Boltzmann transport, 4 runs (12 atoms, 13 bands): from 4 s (83 irreducible k-points) to 13 s (1,326 irreducible k-points) on 4 vCPUs (Intel Xeon), summing to 28 s.", "BoltzTraP2, band interpolation and Boltzmann transport, 2 runs (12 atoms, 13 bands): 57 s (3,496 irreducible k-points) and 6.7 min (9,546 irreducible k-points) on 32 vCPUs (AMD EPYC).", "Together these used 8.0 vCPU-hours."]}}